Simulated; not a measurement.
{"formula": "Ag2BiSbSe4", "space_group": "Imma", "property": "orbital make-up of the electronic states", "method": {"name": "r²SCAN, with Löwdin's projections of the states", "program": "our DFT code", "known_error": "In our tests on 61 crystals, our DFT code and VASP agreed within 0.05 eV on a centre and 1 point on a share nine times in ten, but another choice of orbitals often changes a share by 10 to 60% of itself, and typically moves a centre by 0.1 eV, or by 0.3 for an early metal's d and 0.7 for a metal's p."}, "notes": ["Our DFT code projects the states on free atoms' orbitals, made orthogonal by Löwdin's method, and our own script averages over energy, so counts and shares are approximate.", "A shell's centre is the mean energy of the middle 80% of its filled states, over all its element's atoms, and its marks are the means around their 10% and 90% points. Its count includes its share of the bonds, so a formally empty shell has one too.", "Energies are from the valence-band top, and states are counted down to −12 eV, or −17 for Bi 6s, Bi 6p, Sb 5s, Sb 5p and Se 4p. A shell may have gaps between its marks, so its centre is a mean and needn't be a level. Weight in a distant band can pull a mark far out, and the centre too.", "The shares of the highest filled and the lowest empty state are means over any states that are degenerate with them. Those within 0.3 eV can differ, since a flatter band nearby can outweigh that state.", "The rest of the states lies in shells that aren't named, such as most elements' outer s, or in no orbital, as between the atoms. Most metals' empty p shells aren't projected on, so their neighbours' counts and shares take in part of that weight.", "These states are calculated without spin–orbit coupling, which would split Bi 6p, Sb 5p and Se 4p.", "The remaining notes are on the crystal's structure and ground state.", "r²SCAN puts Cu's and Ag's filled d levels too high, so such a compound's gap is typically 0.6 to 1.1 eV too narrow, and can close."], "structure": {"cell": {"a": 8.181, "b": 8.224, "c": 11.604}, "sites": [["Ag", "4a", 0, 0, 0], ["Ag", "4c", 0.25, 0.25, 0.25], ["Bi", "4b", 0, 0, 0.5], ["Sb", "4d", 0.25, 0.25, 0.75], ["Se", "8h", 0, 0.0015, 0.246], ["Se", "8i", 0.2419, 0.25, 0.0007]], "relaxed_in": "r²SCAN", "starting_structure": "a calculated one from the Alexandria database"}, "values": {"filled_shells": {"Ag 4d": {"electrons_per_atom": 9.9, "centre_eV": -3.85, "lower_mark_eV": -4.8, "upper_mark_eV": -2.4}, "Bi 6s": {"electrons_per_atom": 2.0, "centre_eV": -10.87, "lower_mark_eV": -14.3, "upper_mark_eV": -4.3}, "Bi 6p": {"electrons_per_atom": 2.3, "centre_eV": null, "lower_mark_eV": null, "upper_mark_eV": -1.7}, "Sb 5s": {"electrons_per_atom": 2.0, "centre_eV": -8.73, "lower_mark_eV": -12.5, "upper_mark_eV": -1.7}, "Sb 5p": {"electrons_per_atom": 2.4, "centre_eV": null, "lower_mark_eV": null, "upper_mark_eV": -1.9}, "Se 4p": {"electrons_per_atom": 4.6, "centre_eV": -3.18, "lower_mark_eV": -5.8, "upper_mark_eV": -1.0}}, "shares_within_0.3_eV_of_the_valence_band_top_percent": {"Se 4p": 70, "Ag 4d": 13, "Sb 5s": 10, "Bi 6s": 2, "Bi 6p": 2, "Sb 5p": 1, "the rest": 3}, "shares_within_0.3_eV_of_the_conduction_band_bottom_percent": {"Sb 5p": 44, "Bi 6p": 10, "Se 4p": 10, "the rest": 36}, "shares_of_the_highest_filled_state_percent": {"Se 4p": 70, "Ag 4d": 13, "Sb 5s": 13, "Bi 6p": 2, "the rest": 2}, "shares_of_the_lowest_empty_state_percent": {"Sb 5p": 47, "Bi 6p": 11, "Se 4p": 4, "the rest": 37}}, "ground_state": {"method": "r²SCAN", "program": "our DFT code", "energy_above_hull_meV_per_atom": 18, "magnetic_order": "none"}, "notes_on_the_results": {"notes": ["Part of Bi 6p lies far down, among the s bands, which pull its lower mark down to −11.4 eV, and can pull its centre too, which comes out at −4.46 eV, so neither is given as a value.", "Part of Sb 5p lies far down, among the s bands, which pull its lower mark down to −10.9 eV, and can pull its centre too, which comes out at −4.43 eV, so neither is given as a value."]}, "run_times": {"this_property": ["Our DFT code, r²SCAN single point with density of states (16 atoms, 5×5×5 k-mesh, 10×10×10 k-mesh for the density of states): 58 s on 16 vCPUs (AMD EPYC)."]}}